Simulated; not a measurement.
{"formula": "MnOAt2", "space_group": "C2/m", "property": "orbital make-up of the electronic states", "method": {"name": "r²SCAN+U+rVV10 (U = 1.7 eV on Mn), with Löwdin's projections of the states", "program": "our DFT code", "known_error": "In our tests on eleven compounds of Cr to Ni, VASP's U, which acts on other orbitals than our DFT code's, gave the d states 1 to 9 points more of the valence edge, in one made the lowest empty state another band's, and moved the d states' centre up by up to 0.4 eV and the anion's p down by up to 0.6 in the five where those were compared, while another choice of orbitals often changes a share by 10 to 60% of itself."}, "notes": ["Our DFT code projects the states on free atoms' orbitals, made orthogonal by Löwdin's method, and our own script averages over energy, so counts and shares are approximate.", "A shell's centre is the mean energy of the middle 80% of its filled states, over all its element's atoms, and its marks are the means around their 10% and 90% points. Its count includes its share of the bonds, so a formally empty shell has one too.", "What a shell has below the lowest energy that is counted, as in the 2s bands of N, O and F, is left out, so its count can be short.", "Energies are from the Fermi level, and states are counted down to −12 eV. A shell may have gaps between its marks, so its centre is a mean and needn't be a level. Weight in a distant band can pull a mark far out, and the centre too.", "The U lowers the filled states of the shell that it acts on and raises the empty ones, so these figures depend on its size.", "Densities of states are of both spins, and are converged to about 5%, except beside narrow peaks and in dips. Those at the Fermi level are averaged over about 0.1 eV, so beside a steep edge they take in its tail.", "The rest of the states lies in shells that aren't named, such as most elements' outer s, or in no orbital, as between the atoms. Most metals' empty p shells aren't projected on, so their neighbours' counts and shares take in part of that weight.", "These states are calculated without spin–orbit coupling, which would split At 6p.", "The remaining notes are on the crystal's structure and ground state.", "Nearly all the compounds of At from which the hull is built are copies of like elements' compounds, so a missing competing phase is likelier than usual.", "Spin–orbit coupling, left out unless a result names it, is strong in At. In our r²SCAN tests it raised four astatides' formation energies by 0.2 eV per At atom, lowered KAtF₄'s by as much, and narrowed the astatides' gaps by up to 0.9 eV.", "r²SCAN+U+rVV10 can choose the wrong magnetic order, or give one to a crystal that really has none."], "caution": "The crystal's structure or ground state is in some doubt; see the notes after the results.", "values": {"filled_shells": {"Mn 3d": {"electrons_per_atom": 5.1, "centre_eV": -4.22, "lower_mark_eV": -6.1, "upper_mark_eV": -1.7}, "O 2p": {"electrons_per_atom": 5.0, "centre_eV": -3.54, "lower_mark_eV": -6.1, "upper_mark_eV": -1.0}, "At 6p": {"electrons_per_atom": 5.1, "centre_eV": -2.4, "lower_mark_eV": -4.2, "upper_mark_eV": -0.9}}, "states_at_the_fermi_level_per_eV_per_atom": 0.15, "mean_states_per_eV_per_atom_in_ranges_from_the_fermi_level": {"−1.5 to 0 eV": 0.71, "−0.3 to 0 eV": 0.14, "0 to 0.3 eV": 0.2, "0 to 1.5 eV": 0.33}, "shares_at_the_fermi_level_percent": {"At 6p": 87, "Mn 3d": 5, "O 2p": 5, "the rest": 3}, "states_at_the_fermi_level_per_eV_per_atom_of_its_element": {"Mn 3d": 0.031, "O 2p": 0.029, "At 6p": 0.26}}, "structure": {"cell": {"a": 16.235, "b": 3.449, "c": 8.864, "beta": 105.4}, "sites": [["Mn", "4i", 0.036, 0, 0.2719], ["O", "4i", 0.4918, 0, 0.7473], ["At", "4i", 0.1429, 0, 0.5805], ["At", "4i", 0.1448, 0, 0.0675]], "relaxed_in": "r²SCAN+U+rVV10 (U = 1.7 eV on Mn)", "starting_structure": "a guess, made by putting other elements into another crystal's structure, with its cell estimated from like compounds, by learned potentials and a fit to DFT's volumes"}, "ground_state": {"method": "r²SCAN+U+rVV10", "program": "our DFT code", "energy_above_hull_meV_per_atom": 288, "magnetic_order": "ferromagnetic", "kind_of_order_is_decided_in_this_method": false}, "notes_on_the_results": {"notes": ["Within 1.5 eV of the Fermi level the density of states, per eV and atom and averaged over about 0.1 eV, is highest (1.29) at −1.35 eV. Within 1.5 eV of the Fermi level it is lowest (0.006) at the upper end of that range.", "The remaining notes are on the crystal's structure and ground state.", "The magnetic order is undecided, since the lowest states are too close to rank with confidence.", "The electrons with a U may settle in several states, and this is the lowest that a search found in this cell.", "The crystal comes out as a metal with its U, which suits insulators: a U favours moments, and an order of charges or orbitals that would open a gap can be missed.", "Spin–orbit coupling takes the ground state's density of states at the Fermi level from 0.15 to 0.29 per eV per atom."]}, "run_times": {"this_property": ["Our DFT code, r²SCAN+U+rVV10 single point with density of states (8 atoms, 484 k-points, 2,888-point k-mesh for the density of states, spin-polarised): 5.3 min on 16 vCPUs (Intel Xeon)."]}}